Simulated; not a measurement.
{"formula": "Zr2TiIr9", "space_group": "P4/mmm", "property": "plasma frequency and Fermi velocity", "method": {"name": "r²SCAN", "program": "The DFT code and BoltzTraP2 26.3.1", "known_error": "In our tests on 28 metals, its plasma frequencies missed the measured ones by 13% in the median and were mostly too high, most of all in the magnets Fe and FeSn, at 1.7 and 2.6 times the measured."}, "notes": ["BoltzTraP2 interpolated the bands from 4800 irreducible k-points. The sums over the Fermi surface are at 300 K, without spin–orbit coupling. The plasma frequency is Drude's, unscreened. All electrons are taken to have one mean free path λ, which isn't calculated. Correlations that make electrons heavier are left out."], "values": {"plasma_frequency_eV": 5.52, "rms_fermi_velocity_1e5_m_per_s": 5.15, "resistivity_times_mean_free_path_1e-16_ohm_m2": 9.13, "lowest_plasma_frequency_eV": 5.06, "highest_plasma_frequency_eV": 5.74, "resistivity_times_mean_free_path_along_best_axis_1e-16_ohm_m2": 8.48, "resistivity_times_mean_free_path_along_worst_axis_1e-16_ohm_m2": 10.8}, "structure": {"cell": {"a": 3.923, "c": 11.754}, "sites": [["Zr", "2g", 0, 0, 0.3306], ["Ti", "1a", 0, 0, 0], ["Ir", "1c", 0.5, 0.5, 0], ["Ir", "2e", 0, 0.5, 0.5], ["Ir", "2h", 0.5, 0.5, 0.3308], ["Ir", "4i", 0, 0.5, 0.1593]], "relaxed_in": "r²SCAN", "starting_structure": "a calculated one from the Alexandria database"}, "ground_state": {"method": "r²SCAN", "program": "dft", "energy_above_hull_meV_per_atom": 7, "magnetic_order": "none"}, "notes_on_the_results": {"notes": ["The plasma frequency is 5.74 eV in the ab plane and 5.06 along c, with a root mean square of 5.52. On their own k-mesh, these sums have 0.66 states per eV and atom at the Fermi level.", "The resistivity times λ is 8.48 × 10⁻¹⁶ Ω m² in the ab plane and 10.8 along c, with a harmonic mean of 9.13."]}, "run_times": {"this_property": ["r²SCAN single point with band energies (12 atoms, 256 k-points, bands at 56 k-points): 39 s on 4 vCPUs (Intel Xeon).", "r²SCAN single point with band energies, 16 runs (12 atoms, 256 k-points): from 12 s (bands at 300 k-points) to 31 s (bands at 800 k-points) on 16 vCPUs (AMD EPYC), summing to 5.2 min.", "BoltzTraP2, band interpolation and Boltzmann transport, 5 runs (12 atoms, 14 bands): from 5 s (56 irreducible k-points) to 29 s (1,800 irreducible k-points) on 4 vCPUs (AMD EPYC), summing to 63 s.", "BoltzTraP2, band interpolation and Boltzmann transport (12 atoms, 14 bands, 4,800 irreducible k-points): 2.2 min on 32 vCPUs (AMD EPYC).", "Together these used 2.7 vCPU-hours."]}}